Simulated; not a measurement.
{"film": "organosilicate glass (SiCOH) with two methyl groups to three Si", "guest": "Sn", "method": "Plane-wave PAW DFT in our DFT code, at Γ, in fixed periodic cells with one added atom of the guest. Many starts were proposed by a learned potential, and r²SCAN found every structure here, with a cutoff of 330 eV, coarse grids and a held total spin. Energies are single points at those structures, with a free spin and the program's search for lower electronic states, in r²SCAN, r²SCAN+rVV10 and PBEsol at 570 eV, and in HSE06 and DD-PBE0 at 510 eV. (The cutoffs are smooth, and the program's warnings quote their upper ends, 10% higher.) Another method may prefer another site, spin or path than r²SCAN's. DD-PBE0 is PBE0 with 1/ε∞ of exact exchange, here 0.48. A full shell with a wide gap was tested for a magnetic state only in r²SCAN. There is no spin–orbit coupling, and no thermal or zero-point term. A cell's highest filled and lowest empty Kohn–Sham levels are given where they lie at the guest, shifted for its images, which can put them outside the gap.", "cells": "The film is modelled by 5 periodic cells, with no surface, which were chosen from 12 for a low energy and a wide gap. Each was built from chosen groups, with no dangling bond, by Wooten, Winer and Weaire's bond switching on our own rough springs, at a chosen 1.45 g/cm³, so its chemistry is assumed, and a deposited film has more defects. The learned potential PET-MAD-S 1.6 then relaxed each, with or without a brief anneal, and kept whichever of 50 or more local disturbances lowered it, and r²SCAN+rVV10 relaxed it to zero stress. This record uses 4 of them.", "check_against_measurements": "We found no measured energy of solution or charge level to check these against. Ten ions' bonds in silica, two silicate glasses and As₂Se₃ were a mean of 3.7% from those in X-ray absorption, and mostly too long, which missed our mark of 3%. The measured ions have compensating charges nearby, which these lack, and six are in a glass of another composition.", "known_errors": "Cells scatter by a median 0.14 eV, and in 10 trials another seed's first search moved the stablest energy by a mean of 0.15 eV (each about 6% of a typical one), and at worst by 0.65 eV. In cells four times as large, 9 energies at charge +1 moved by a mean of 0.02 eV (about 1%), 16 at +2 by 0.10 eV (2%), and 10 at higher charges by 0.25 eV (5%), and at worst by 0.53 eV. About a tenth of charged sites have a potential that is centred away from the guest, and can be further off. VASP's r²SCAN, at the same structures, differed from 21 energies of solution by a mean of 0.04 eV (1.5%). A search twice as hard found a site over 0.1 eV lower for 16 of 81 charges, and ended that much higher for 3. Real films have rarer and deeper sites, and other defects, than a few small cells do, and their density may differ.", "film_alone": {"atoms_in_a_cell": {"Si": 27, "C": 18, "O": 45, "H": 54}, "density_g_per_cm3": 1.6, "r²SCAN_permittivity_at_Γ_as_a_median_of_three_cells": {"static": 3.08, "optical": 2.09}, "gap_at_Γ_eV": {"r²SCAN": 6.3, "r²SCAN+rVV10": 6.16, "PBEsol": 5.66, "HSE06": 7.13, "DD-PBE0": 9.95}}, "definitions": "An energy of solution is that of moving one atom from its own crystal (white (β) Sn, relaxed in each semilocal method on a dense mesh), or from the vacuum, to the lowest site found in a cell. Any electrons go to or from the middle of that method's gap. A real contact sets another Fermi level, and each eV higher adds the charge × 1 eV, so a negative energy needn't mean that the metal dissolves. A charge is the whole cell's, and needn't be the guest's oxidation state. Its images are corrected by Kumagai and Oba's scheme. Charges from 0 to +2 were tried. A learned potential relaxed over 100 starts in a cell, in its voids and its bonds, and at each charge r²SCAN relaxed the lowest few and some others. The guest replaces no atom, so a slow reaction with the film could end lower. A charge has values only if r²SCAN leaves no loose electron, hole or spin in the film in at least half of the cells, though the film's own bonds may take up or give a pair of electrons. A level under 0 or over the gap lies in a band. Two of the film's atoms count as bonded up to 0.33 Å over their covalent radii's sum, unless both are Si, Ge, B or P and they share two or more N, O or C neighbours. A bond is listed as broken or made only if their distance also changes by over 0.5 Å, and a metal's contacts with metals, Si or Ge aren't listed.", "stablest_charge_at_mid-gap": {"r²SCAN": "0", "r²SCAN+rVV10": "0", "PBEsol": "0", "HSE06": "0", "DD-PBE0": "+1"}, "references'_moments_μB": {"the_free_atom": 2.0}, "mean_charge_levels_over_the_valence_edge_eV": {"r²SCAN": {"+2/+1": 1.9, "+1/0": 2.79}, "r²SCAN+rVV10": {"+2/+1": 1.92, "+1/0": 2.84}, "PBEsol": {"+2/+1": 1.87, "+1/0": 2.51}, "HSE06": {"+2/+1": 2.53, "+1/0": 3.47}, "DD-PBE0": {"+2/+1": 4.12, "+1/0": 5.15}}, "methods_agree_on": {"the_stablest_charge": false, "the_sign_from_its_crystal": true, "the_sign_from_the_free_atom": true}, "by_charge": {"+1": {"mean_from_its_crystal_eV": {"r²SCAN": 2.5, "r²SCAN+rVV10": 2.34, "PBEsol": 2.63}, "mean_from_the_free_atom_eV": {"r²SCAN": -0.63, "r²SCAN+rVV10": -1.05, "PBEsol": -0.94, "HSE06": -0.65, "DD-PBE0": -0.88}, "r²SCAN_lowest_sites": {"cell 1": {"from_its_crystal_eV": 2.61, "charge_correction_in_that_eV": 0.5, "film's_bonds_changed": "none", "neighbours_Å": "O 2.50", "guest's_Bader_charge_e": 0.88, "cell's_moment_μB": 1.0, "guest's_Hirshfeld_moment_μB": 0.69, "highest_filled_level": {"over_the_film's_valence_edge_eV": 2.34, "share_on_the_guest": 0.59}, "lowest_empty_level": {"over_the_film's_valence_edge_eV": 4.03, "share_on_the_guest": 0.54}}, "cell 2": {"charge_correction_in_that_eV": 0.48, "film's_bonds_changed": "none", "neighbours_Å": "O 2.48, O 2.51", "guest's_Bader_charge_e": 0.86, "cell's_moment_μB": 1.0, "guest's_Hirshfeld_moment_μB": 0.77, "highest_filled_level": {"over_the_film's_valence_edge_eV": 2.07, "share_on_the_guest": 0.68}, "lowest_empty_level": {"over_the_film's_valence_edge_eV": 3.87, "share_on_the_guest": 0.63}}, "cell 3": {"from_its_crystal_eV": 2.55, "charge_correction_in_that_eV": 0.48, "film's_bonds_changed": "none", "neighbours_Å": "O 2.51", "guest's_Bader_charge_e": 0.87, "cell's_moment_μB": 1.0, "guest's_Hirshfeld_moment_μB": 0.76, "highest_filled_level": {"over_the_film's_valence_edge_eV": 1.89, "share_on_the_guest": 0.67}, "lowest_empty_level": {"over_the_film's_valence_edge_eV": 3.58, "share_on_the_guest": 0.61}}, "cell 4": {"charge_correction_in_that_eV": 0.49, "film's_bonds_changed": "none", "neighbours_Å": "O 2.54, O 2.58", "guest's_Bader_charge_e": 0.88, "cell's_moment_μB": 1.0, "guest's_Hirshfeld_moment_μB": 0.75, "highest_filled_level": {"over_the_film's_valence_edge_eV": 2.17, "share_on_the_guest": 0.66}, "lowest_empty_level": {"over_the_film's_valence_edge_eV": 3.7, "share_on_the_guest": 0.6}}}}, "+2": {"mean_from_its_crystal_eV": {"r²SCAN": 3.75, "r²SCAN+rVV10": 3.5, "PBEsol": 3.59}, "mean_from_the_free_atom_eV": {"r²SCAN": 0.63, "r²SCAN+rVV10": 0.11, "PBEsol": 0.02, "HSE06": 0.38, "DD-PBE0": -0.03}, "r²SCAN_lowest_sites": {"cell 1": {"from_its_crystal_eV": 3.75, "charge_correction_in_that_eV": 2.01, "film's_bonds_changed": "none", "neighbours_Å": "O 2.32, O 2.33, O 2.43", "guest's_Bader_charge_e": 1.53, "cell's_moment_μB": 0, "lowest_empty_level": {"over_the_film's_valence_edge_eV": 2.37, "share_on_the_guest": 0.55}}, "cell 2": {"charge_correction_in_that_eV": 1.92, "film's_bonds_changed": "none", "neighbours_Å": "O 2.26, O 2.31, O 2.57", "guest's_Bader_charge_e": 1.54, "cell's_moment_μB": 0, "lowest_empty_level": {"over_the_film's_valence_edge_eV": 2.4, "share_on_the_guest": 0.52}}, "cell 3": {"from_its_crystal_eV": 3.78, "charge_correction_in_that_eV": 2.0, "film's_bonds_changed": "none", "neighbours_Å": "O 2.33, O 2.41, O 2.48, O 2.52", "guest's_Bader_charge_e": 1.55, "cell's_moment_μB": 0, "lowest_empty_level": {"over_the_film's_valence_edge_eV": 2.48, "share_on_the_guest": 0.54}}, "cell 4": {"charge_correction_in_that_eV": 1.94, "film's_bonds_changed": "none", "guest's_Bader_charge_e": 1.53, "cell's_moment_μB": 0, "lowest_empty_level": {"over_the_film's_valence_edge_eV": 2.84, "share_on_the_guest": 0.52}}}}}, "doubts": ["The cells are too small for a higher charge, which may be stabler.", "Some of these results are doubtful; see the notes after them."], "notes_on_the_results": {"doubts": ["No lower charge than the stablest was tried."]}, "run_times": ["the guest's starting places, by geometry alone, 4 runs: 17 to 22 s each on 4 vCPUs (AMD EPYC).", "relaxations with a learned potential, and not DFT, 24 runs (145 atoms): 5 to 47 s each on one shared H100.", "relaxations at each charge, in r²SCAN at the searches' cutoff, in our DFT code, 4 runs (145 atoms): 1,611 to 2,192 s each on 8 vCPUs (AMD EPYC).", "single points in r²SCAN, then r²SCAN+rVV10, then PBEsol, with the search for lower states, in our DFT code, 16 runs (144 to 145 atoms): 49 to 436 s each on 8 vCPUs (AMD EPYC, Intel Xeon).", "single points in HSE06, then DD-PBE0, with the search for lower states, in our DFT code, 4 runs (144 atoms): 18 to 22 s each on one H200.", "single points in HSE06, then DD-PBE0, with the search for lower states, in our DFT code, 9 runs (145 atoms): 312 to 1,206 s each on 16 vCPUs (Intel Xeon, Intel Xeon 6975P-C, Intel Xeon Platinum 8259CL).", "relaxations of the film with the guest taken out, in r²SCAN at the searches' cutoff, in our DFT code, 4 runs (144 atoms): 535 to 689 s each on 4 vCPUs (Intel Xeon).", "single points in HSE06, then DD-PBE0, with the search for lower states, in our DFT code, 3 runs (145 atoms): 15 to 31 s each on one H100.", "single points in r²SCAN, with the search for lower states, in our DFT code, 2 runs (144 atoms): 40 to 59 s each on 8 vCPUs (AMD EPYC).", "relaxations at each charge, in r²SCAN at the searches' cutoff, in our DFT code (145 atoms): 966 s on 4 vCPUs (Intel Xeon).", "the free atom in r²SCAN, in our DFT code (1 atoms): 185 s on 8 vCPUs (AMD EPYC).", "the free atom in r²SCAN+rVV10, in our DFT code (1 atoms): 380 s on 8 vCPUs (AMD EPYC).", "the free atom in PBEsol, in our DFT code (1 atoms): 100 s on 8 vCPUs (AMD EPYC).", "the free atom in HSE06, in our DFT code (1 atoms): 107 s on 8 vCPUs (AMD EPYC).", "the free atom in DD-PBE0, in our DFT code (1 atoms): 97 s on 8 vCPUs (AMD EPYC).", "the guest's own crystal, relaxed in r²SCAN, in our DFT code (4 atoms): 27 s on 8 vCPUs (AMD EPYC).", "the guest's own crystal, relaxed in r²SCAN+rVV10, in our DFT code (4 atoms): 42 s on 8 vCPUs (AMD EPYC).", "the guest's own crystal, relaxed in PBEsol, in our DFT code (4 atoms): 17 s on 8 vCPUs (AMD EPYC)."]}